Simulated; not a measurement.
{"formula": "SrRh2Ga", "space_group": "R-3m", "property": "electric field gradients and quadrupole couplings", "method": {"name": "r²SCAN", "program": "dft", "known_error": "In our tests on 74 crystals, 83 quadrupole couplings of various elements lay typically 10% from the measured ones, and within 25% four times in five, though small ones can be far off."}, "notes": ["The gradients are for atoms at rest. Vzz is the tensor's principal value of largest size. A coupling is the size of eQVzz/h, for the isotope's tabulated quadrupole moment Q (Stone, IAEA, INDC(NDS)-0833, 2021). A site's number counts its element's sites in the structure's order."], "caution": "Some of these results are doubtful; see the notes after them.", "structure": {"cell": {"a": 5.66, "c": 23.833}, "sites": [["Sr", "3a", 0, 0, 0], ["Sr", "6c", 0, 0, 0.1391], ["Rh", "18h", 0.1662, 0.8338, 0.4132], ["Ga", "3b", 0, 0, 0.5], ["Ga", "6c", 0, 0, 0.3333]], "relaxed_in": "r²SCAN", "starting_structure": "a guess, made by putting other elements into another crystal's structure, and relaxing or resizing it with learned potentials"}, "values": {"sites": {"Sr1": {"Vzz_1e21_V_per_m2": 7.1, "asymmetry": 0.0, "isotope": "87Sr", "quadrupole_coupling_size_MHz": 52.3, "highest_NQR_line_MHz": 8.72}, "Sr2": {"Vzz_1e21_V_per_m2": 2.24, "asymmetry": 0.0, "isotope": "87Sr", "quadrupole_coupling_size_MHz": 16.5, "highest_NQR_line_MHz": 2.75}, "Rh": {"Vzz_1e21_V_per_m2": -7.79, "asymmetry": 0.19}, "Ga1": {"Vzz_1e21_V_per_m2": -7.13, "asymmetry": 0.0, "Vzz_axis": "along c", "isotope": "69Ga", "quadrupole_coupling_size_MHz": 29.5, "highest_NQR_line_MHz": 14.7}, "Ga2": {"Vzz_1e21_V_per_m2": -9.27, "asymmetry": 0.0, "Vzz_axis": "along c", "isotope": "69Ga", "quadrupole_coupling_size_MHz": 38.3, "highest_NQR_line_MHz": 19.2}}}, "ground_state": {"method": "r²SCAN", "program": "dft", "energy_above_hull_meV_per_atom": 4, "magnetic_order": "none"}, "notes_on_the_results": {"notes": ["By Löwdin's projections, Ga1's p orbital along the axis of Vzz holds 0.81 electrons, and the two across it 0.70 each on average; Ga2's p orbital along the axis of Vzz holds 0.79 electrons, and the two across it 0.64 each on average. These counts move charge from anions to cations, so they compare only between sites with like neighbours, and to about 0.03 electron. In our tests an imbalance of under 0.2 electron followed the gradient poorly.", "At Sr1, Sr2 and Rh, a coarser mesh of k-points may change the gradient by up to a quarter, or by 0.04 × 10²¹ V/m² where it is small."]}, "run_times": {"this_property": ["r²SCAN single point with electric field gradients (12 atoms, 1,323 k-points): 15 s on 16 vCPUs (AMD EPYC).", "r²SCAN single point with electric field gradients (12 atoms, 500 k-points): 27 s on 4 vCPUs (AMD EPYC).", "r²SCAN single point (12 atoms, 500 k-points): 37 s on 4 vCPUs (AMD EPYC).", "Together these used 8.3 vCPU-minutes."]}}